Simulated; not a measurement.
{"formula": "Sr2GeTe4", "space_group": "Ama2", "property": "electric field gradients and quadrupole couplings", "method": {"name": "r²SCAN+rVV10", "program": "dft", "known_error": "In our tests on 74 crystals, 83 quadrupole couplings of various elements lay typically 10% from the measured ones, and within 25% four times in five, though small ones can be far off."}, "notes": ["The gradients are for atoms at rest. Vzz is the tensor's principal value of largest size. A coupling is the size of eQVzz/h, for the isotope's tabulated quadrupole moment Q (Stone, IAEA, INDC(NDS)-0833, 2021). A site's number counts its element's sites in the structure's order.", "Spin–orbit coupling is left out, which can move the gradients at and beside Te. In our tests it moved some heavy elements' by next to nothing, and Bi's in Bi₂Se₃ by over half.", "The remaining notes are on the crystal's structure and ground state.", "Without spin–orbit coupling, a narrow gap in r²SCAN+rVV10 of a compound of Sb, Te, Hg or Tl can be too wide as well as too narrow.", "With spin–orbit coupling a gap in r²SCAN+rVV10 is usually too narrow, so it needn't be nearer the real one than the gap without."], "caution": "The crystal's structure or ground state is in some doubt; see the notes after the results.", "values": {"sites": {"Sr1": {"Vzz_1e21_V_per_m2": -4.31, "asymmetry": 0.04, "isotope": "87Sr", "quadrupole_coupling_size_MHz": 31.8, "highest_NQR_line_MHz": 5.3}, "Sr2": {"Vzz_1e21_V_per_m2": -4.57, "asymmetry": 0.09, "isotope": "87Sr", "quadrupole_coupling_size_MHz": 33.7, "highest_NQR_line_MHz": 5.61}, "Ge": {"Vzz_1e21_V_per_m2": 1.33, "asymmetry": 0.76, "Vzz_axis": "at 62° to its shortest bond (to Te)", "isotope": "73Ge", "quadrupole_coupling_size_MHz": 6.3, "highest_NQR_line_MHz": 0.998}, "Te1": {"Vzz_1e21_V_per_m2": 52.1, "asymmetry": 0.12}, "Te2": {"Vzz_1e21_V_per_m2": 50.0, "asymmetry": 0.19}, "Te3": {"Vzz_1e21_V_per_m2": 55.5, "asymmetry": 0.19}}}, "structure": {"cell": {"a": 11.079, "b": 11.222, "c": 7.955}, "sites": [["Sr", "4a", 0, 0, 0], ["Sr", "4b", 0.25, 0.2017, 0.4401], ["Ge", "4b", 0.25, 0.278, 0.9647], ["Te", "4b", 0.25, 0.0746, 0.8054], ["Te", "4b", 0.25, 0.4381, 0.729], ["Te", "8c", 0.0548, 0.287, 0.1448]], "relaxed_in": "r²SCAN+rVV10", "starting_structure": "a guess, made by putting other elements into another crystal's structure, and relaxing or resizing it with learned potentials"}, "ground_state": {"method": "r²SCAN+rVV10", "program": "dft", "energy_above_hull_meV_per_atom": 34, "magnetic_order": "none"}, "notes_on_the_results": {"notes": ["By Löwdin's projections, Ge's p orbital along the axis of Vzz holds 0.81 electrons, and the two across it 0.83 each on average. These counts move charge from anions to cations, so they compare only between sites with like neighbours, and to about 0.03 electron. In our tests an imbalance of under 0.2 electron followed the gradient poorly.", "The remaining notes are on the crystal's structure and ground state.", "Learned potentials relaxed some other structures of this formula and put them higher, and DFT didn't calculate them, so one may still be lower."]}, "run_times": {"this_property": ["r²SCAN+rVV10 single point with electric field gradients (14 atoms, 96 k-points): 16 s on 16 vCPUs (AMD EPYC).", "r²SCAN+rVV10 single point (14 atoms, 96 k-points): 20 s on 16 vCPUs (AMD EPYC).", "Together these used 9.6 vCPU-minutes."]}}